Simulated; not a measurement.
{"formula": "La5Pb3P", "space_group": "P6_3/mcm", "property": "plasma frequency and Fermi velocity", "method": {"name": "r²SCAN", "program": "The DFT code and BoltzTraP2 26.3.1", "known_error": "In our tests on 28 metals, its plasma frequencies missed the measured ones by 13% in the median and were mostly too high, most of all in the magnets Fe and FeSn, at 1.7 and 2.6 times the measured."}, "notes": ["BoltzTraP2 interpolated the bands from 520 irreducible k-points. The sums over the Fermi surface are at 300 K, without spin–orbit coupling. The plasma frequency is Drude's, unscreened. All electrons are taken to have one mean free path λ, which isn't calculated. Correlations that make electrons heavier are left out."], "caution": "Some of these results are doubtful; see the notes after them.", "values": {"plasma_frequency_eV": 0.58, "rms_fermi_velocity_1e5_m_per_s": 1.87, "resistivity_times_mean_free_path_1e-16_ohm_m2": 297, "lowest_plasma_frequency_eV": 0.54, "highest_plasma_frequency_eV": 0.65, "resistivity_times_mean_free_path_along_best_axis_1e-16_ohm_m2": 250, "resistivity_times_mean_free_path_along_worst_axis_1e-16_ohm_m2": 328}, "structure": {"cell": {"a": 9.646, "c": 7.359}, "sites": [["La", "4d", "1/3", "2/3", 0], ["La", "6g", 0.2368, 0, 0.25], ["Pb", "6g", 0.5979, 0, 0.25], ["P", "2b", 0, 0, 0]], "relaxed_in": "r²SCAN", "starting_structure": "a calculated one from the Materials Project"}, "ground_state": {"method": "r²SCAN", "program": "dft", "energy_above_hull_meV_per_atom": 0, "magnetic_order": "none"}, "notes_on_the_results": {"notes": ["The plasma frequency is 0.54 eV in the ab plane and 0.65 along c, with a root mean square of 0.58. On their own k-mesh, these sums have 0.12 states per eV and atom at the Fermi level.", "The resistivity times λ is 328 × 10⁻¹⁶ Ω m² in the ab plane and 250 along c, with a harmonic mean of 297.", "In this method it has few carriers, whose number rests on a slight overlap of the bands, so these figures are only rough.", "The remaining notes are on the crystal's structure and ground state.", "The ground state's bands, in r²SCAN, touch or overlap only slightly, and that functional can close a real gap.", "Spin–orbit coupling takes the ground state's density of states at the Fermi level from 0.16 to 0.19 per eV per atom."]}, "run_times": {"this_property": ["r²SCAN single point with band energies, 9 runs (18 atoms, 96 k-points): from 19 s (bands at 20 k-points) to 2.2 min (bands at 520 k-points) on 16 vCPUs (AMD EPYC), summing to 9.9 min.", "BoltzTraP2, band interpolation and Boltzmann transport, 5 runs (18 atoms, 11 bands): from 3 s (20 irreducible k-points) to 5 s (520 irreducible k-points) on 4 vCPUs (AMD EPYC), summing to 18 s.", "Together these used 2.7 vCPU-hours."]}}